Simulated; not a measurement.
{"formula": "GaAl3As4", "space_group": "P-43m", "property": "electronic permittivity and Born charges", "method": {"name": "HSE06 perturbation theory, with the ions held, on the structure from r²SCAN", "program": "dft", "known_error": "In our tests of HSE06 on 19 crystals without moments, the electronic permittivity was typically 2% from the measured one, and at worst 35% too low."}, "notes": ["The indices and the reflectance, at normal incidence, hold well below the gap and above the vibrations, and the polarisability is by Clausius and Mossotti's relation.", "Tensors have x along a and y in the plane of a and b, and a Born tensor is that of the atom at its site's listed position, with a row for each direction of the field.", "The structure's stability wasn't tested in HSE06.", "The remaining notes are on the crystal's structure and ground state.", "The gap in r²SCAN is typically 20 to 30% too narrow, by our tests."], "values": {"electronic_permittivity": 8.78, "refractive_index": 2.96, "principal_refractive_indices": [2.964, 2.964, 2.964], "birefringence": 0.0, "reflectance_below_the_gap": 0.245, "electronic_polarisability_Å3_per_formula_unit": 31.5, "electronic_permittivity_tensor": [[8.78, 0, 0], [0, 8.78, 0], [0, 0, 8.78]], "born_charges_e": [{"site": "Ga", "mean": 2.3}, {"site": "Al", "mean": 2.12, "tensor": [[2.0, 0, 0], [0, 2.17, 0], [0, 0, 2.17]]}, {"site": "As", "mean": -2.16, "tensor": [[-2.16, -0.03, -0.03], [-0.03, -2.16, -0.03], [-0.03, -0.03, -2.16]]}]}, "measured": ["Measured on Al0.75Ga0.25As (alloy, F-43m): refractive index 3.027 (film, at 1550 nm, m-line grating coupling).", "Measured on Al0.75Ga0.25As (alloy, F-43m): refractive index 3.08 (film, at 1310 nm, m-line grating coupling)."], "structure": {"cell": {"a": 5.677}, "sites": [["Ga", "1a", 0, 0, 0], ["Al", "3c", 0, 0.5, 0.5], ["As", "4e", 0.2504, 0.2504, 0.2504]], "relaxed_in": "r²SCAN", "starting_structure": "an ordered model of a disordered alloy, made by putting other elements into a structure from the Materials Project or the Crystallography Open Database and relaxing it with the learned potential PET-OMat"}, "ground_state": {"method": "r²SCAN", "program": "dft", "energy_above_hull_meV_per_atom": 3, "magnetic_order": "none"}, "run_times": {"this_property": ["HSE06 single point (8 atoms, 3×3×3 k-mesh): 9 s on 16 vCPUs (AMD EPYC).", "HSE06 DFPT permittivity and Born charges with their ground state (8 atoms, 3×3×3 k-mesh, 6×6×6 k-mesh for the field's response in a reduced basis, 3×3×3 k-mesh for the exact exchange in that response): 4.6 min on 16 vCPUs (AMD EPYC).", "Together these used 76 vCPU-minutes."]}}